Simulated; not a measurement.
{"formula": "CrAsSe4", "space_group": "C2/m", "property": "Raman spectrum", "method": {"name": "harmonic modes at Γ, from force constants by displacements in r²SCAN+rVV10", "program": "The DFT code, with our own scripts for the modes and their symmetries", "known_error": "In our tests on 8 metals, half of 23 measured Raman lines were met within 2.1%, but three were 13 to 15% off."}, "notes": ["The lines' areas aren't calculated.", "Scattering by magnons is left out.", "The k-points can move a metal's low modes far: in our tests a denser mesh raised one by half in one metal, and made a large imaginary one real in another.", "The remaining notes are on the crystal's structure and ground state.", "Without a U, r²SCAN+rVV10 can turn an insulating sulfide or selenide with moments into a metal, as r²SCAN did GaV₄S₈ in our tests, though most such metals had no gap in HSE06 either.", "r²SCAN+rVV10 can give a metal moments that are too large, or that the real one lacks, and can choose the wrong order."], "caution": "Some of these results are doubtful; see the notes after them.", "structure": {"cell": {"a": 13.144, "b": 3.542, "c": 6.365, "beta": 117.61}, "sites": [["Cr", "2a", 0, 0, 0], ["As", "2d", 0, 0.5, 0.5], ["Se", "4i", 0.1265, 0, 0.8033], ["Se", "4i", 0.3791, 0, 0.7179]], "relaxed_in": "r²SCAN+rVV10", "starting_structure": "a calculated one from the Alexandria database"}, "values": {"lines_allowed_by_symmetry": 6, "strongest_line_cm-1": null, "strongest_line_percent_of_area": null, "strongest_line_efficiency_1e-9_per_cm_per_sr": null, "total_efficiency_1e-9_per_cm_per_sr": null, "lines": [{"frequency_cm-1": 135, "symmetry": "Bg", "kinetic_energy_and_motion": "Se 100%"}, {"frequency_cm-1": 140, "symmetry": "Bg", "kinetic_energy_and_motion": "Se 100%"}, {"frequency_cm-1": 146, "symmetry": "Ag", "kinetic_energy_and_motion": "Se 100%"}, {"frequency_cm-1": 156, "symmetry": "Ag", "kinetic_energy_and_motion": "Se 100%"}, {"frequency_cm-1": 167, "symmetry": "Ag", "kinetic_energy_and_motion": "Se 100%"}, {"frequency_cm-1": 187, "symmetry": "Ag", "kinetic_energy_and_motion": "Se 100%"}], "optical_modes_by_where_symmetry_allows_them": {"Raman": "4Ag + 2Bg", "infrared": "3Au + 6Bu"}}, "ground_state": {"method": "r²SCAN+rVV10", "program": "dft", "energy_above_hull_meV_per_atom": 56, "magnetic_order": "ferromagnetic", "kind_of_order_is_decided_in_this_method": false}, "notes_on_the_results": {"notes": ["In r²SCAN+rVV10 the crystal has no gap, so any laser would be in resonance.", "A separate calculation of its harmonic spectrum, by frozen waves, found no imaginary mode at its own wavevectors.", "The remaining notes are on the crystal's structure and ground state.", "The magnetic order is undecided, since the lowest states are too close to rank with confidence."]}, "run_times": {"this_property": ["r²SCAN+rVV10 finite-difference Γ-point phonons with their ground state (6 atoms, 768 k-points, spin-polarised): 16 min on 16 vCPUs (Intel Xeon)."]}}